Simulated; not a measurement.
{"formula": "RbNaTeBr6", "space_group": "P312", "property": "refractive index and optical absorption", "method": {"name": "r²SCAN+rVV10 by independent particles, moved to HSE06's gap, without excitons, local fields, phonons or spin–orbit coupling", "program": "dft", "known_error": "In our tests on 54 crystals with direct gaps over 1.2 eV, it missed the refractive index measured below the gap by 3% on average, while Abbe numbers were about a quarter too high, and absorption near the edge was often only half the measured."}, "notes": ["The onsets share the error of HSE06's gap. In our tests on 150 semiconductors to which it gave 1 to 4 eV, HSE06 missed the measured gap by 0.3 eV on average, and was up to about 1 eV too narrow in ionic ones.", "Coordinates of k are in the reciprocal axes of the conventional cell.", "The remaining notes are on the crystal's structure and ground state.", "The gap of a halide in r²SCAN+rVV10 is typically 25 to 35% too narrow, by our tests.", "With spin–orbit coupling a gap in r²SCAN+rVV10 is usually too narrow, so it needn't be nearer the real one than the gap without."], "caution": "Some of these results are doubtful; see the notes after them.", "values": {"refractive_index_at_long_wavelengths": 2.05, "electronic_permittivity": 4.2, "refractive_index_at_589_nm": 2.21, "refractive_index_at_589_nm_by_polarisation": {"across c": 2.22, "along c": 2.21}, "birefringence_at_long_wavelengths": 0.002, "birefringence_at_589_nm": 0.012, "abbe_number": 7.4, "onset_of_direct_absorption_at_1_per_μm_eV": 3.27, "onset_above_band_gap_eV": 0.01, "onset_of_direct_absorption_at_10_per_μm_eV": 3.34, "direct_absorption_at_589_nm_per_μm": 0, "efficiency_of_an_ideal_solar_cell_0.5_μm_thick_by_direct_absorption_percent": 2.4}, "structure": {"cell": {"a": 7.349, "c": 7.115}, "sites": [["Rb", "1a", 0, 0, 0], ["Na", "1d", "1/3", "2/3", 0.5], ["Te", "1f", "2/3", "1/3", 0.5], ["Br", "6l", 0.382, 0.0201, 0.7245]], "relaxed_in": "r²SCAN+rVV10", "starting_structure": "a calculated one from the Alexandria database"}, "ground_state": {"method": "r²SCAN+rVV10", "program": "dft", "energy_above_hull_meV_per_atom": 55, "magnetic_order": "none"}, "notes_on_the_results": {"notes": ["Every transition is moved up by 0.46 eV, which makes the least direct gap 3.27 eV, as in HSE06. That is also its band gap, to within 0.02 eV.", "The transition across r²SCAN+rVV10's least direct gap, at a point near k = (0.33, 0.33, 0.25), is allowed: its Kane energy 2|p|²/m is 1.06 eV, as a mean over polarisations (1.6 across c and 0.00 along c).", "The polarisations' onsets lie close together: their spread, from where one reaches 1 per μm to where all do, is 0.06 eV.", "Up to 10 eV, the mean ε₂, smoothed by 0.1 eV, has peaks of 10 at 3.7 eV and 11 at 5.1 eV.", "Spin–orbit coupling, which is left out, narrows the least direct gap by 0.36 eV, and may move the onsets by as much. A solar cell's efficiency could be far from this one."]}, "run_times": {"this_property": ["HSE06 single point with band energies (9 atoms, 36 k-points, bands at 4 k-points): 39 s on 16 vCPUs (Intel Xeon).", "r²SCAN+rVV10 single point with independent-particle optics (9 atoms, 4×4×4 k-mesh, 95 bands, k·p interpolation between the k-points): 37 s on 4 vCPUs (Intel Xeon).", "r²SCAN+rVV10 single point with independent-particle optics (9 atoms, 4×4×4 k-mesh, 1 k-point for the optics, 23 empty bands): 56 s on 4 vCPUs (Intel Xeon).", "Together these used 17 vCPU-minutes."]}}